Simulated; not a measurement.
{"formula": "CaMgSiO4", "space_group": "Pnma", "property": "the volume at which its energy is least, and the bulk modulus", "method": {"name": "AFQMC on the volume, starting from the crystal as relaxed in r²SCAN", "program": "Our DFT code; VASP 6.6.1", "by_quantity": ["bulk modulus: AFQMC, under hydrostatic pressure; in a supercell of 28 atoms, carried to the infinite crystal by the RPA", "volume: AFQMC; in a supercell of 28 atoms, carried to the infinite crystal by the RPA"], "in_general": "Auxiliary-field quantum Monte Carlo (AFQMC), without a constraint, in a supercell of up to 168 electrons, carried to the infinite crystal by Hartree–Fock and the random-phase approximation (RPA). It takes three volumes, without vibrations. For twelve simple crystals its volumes lay 0.9% above the measurements in Goldzak et al. (2022) on average, and r²SCAN's 1.2%. Its bulk moduli missed by 2% (at most 8%), and r²SCAN's by 3%. Our DFT code does the random walk, with harder atomic datasets than a ground state's, at their own cutoff. VASP gives Hartree–Fock and the RPA. Our own scripts choose the supercells, extrapolate in the basis and the k-mesh, and add the parts.", "caveats": ["Our DFT code calculated the energy by auxiliary-field quantum Monte Carlo (AFQMC) at 10.99, 12.14 and 13.42 Å³ per atom, in a supercell of 28 atoms at one k-point, with a basis made from PBEsol's orbitals. VASP carried it to the infinite crystal by the random-phase approximation (RPA) on Hartree–Fock orbitals. The cell's shape changes as it does under a slight pressure in r²SCAN. At each volume, r²SCAN relaxed the atoms.", "The errors are judged from the walk's noise, and from our tests on other crystals against measurements and in larger supercells."]}, "notes": ["Our DFT code calculated the energy by auxiliary-field quantum Monte Carlo (AFQMC) at 10.99, 12.14 and 13.42 Å³ per atom, in a supercell of 28 atoms at one k-point, with a basis made from PBEsol's orbitals. VASP carried it to the infinite crystal by the random-phase approximation (RPA) on Hartree–Fock orbitals. The cell's shape changes as it does under a slight pressure in r²SCAN. At each volume, r²SCAN relaxed the atoms.", "The errors are judged from the walk's noise, and from our tests on other crystals against measurements and in larger supercells. The curve's shape is r²SCAN's: the volume takes only its slope from AFQMC, and the bulk modulus its curvature too."], "structure": {"cell": {"a": 11.091, "b": 6.366, "c": 4.815}, "sites": [["Ca", "4c", 0.2236, 0.25, 0.4777], ["Mg", "4a", 0, 0, 0], ["Si", "4c", 0.4194, 0.25, 0.911], ["O", "4c", 0.0518, 0.25, 0.7476], ["O", "4c", 0.4232, 0.25, 0.2469], ["O", "8d", 0.1469, 0.5448, 0.2723]], "relaxed_in": "r²SCAN", "starting_structure": "a measured one from the Crystallography Open Database"}, "values": {"volume_by_AFQMC_in_Å³_per_atom": 12.21, "correction_by_AFQMC_to_the_volume_in_%": 0.6, "bulk_modulus_by_AFQMC_in_GPa": 111}, "notes_on_the_results": {"notes": ["Volume by AFQMC: 12.21 ± 0.14 Å³ per atom, with the atoms at rest, which is 0.6% larger than r²SCAN's 12.14. The difference is no more than the error, so it doesn't settle which volume is the larger.", "Bulk modulus by AFQMC: 111 ± 8 GPa, at that volume. On the same path r²SCAN gives 109 GPa, at its own volume.", "From the smallest volume to the largest, AFQMC's energy changes by −17 meV per atom, and r²SCAN's by −7. Of AFQMC's, Hartree–Fock gives −33, the RPA's correlation 39 and the walk −23.", "Found in the same way, and set against r²SCAN's, the volume with Hartree–Fock alone is about 2% larger, and with the RPA on Hartree–Fock orbitals it is about 1% smaller."], "on_the_method": {"uncertainty_of_the_calculation": {"bulk modulus": "8 GPa", "volume": "0.14 Å³ per atom"}}}, "run_times": {"this_calculation": ["Our DFT code, PBEsol ground state (28 atoms, 12 k-points): 27 s on 4 vCPUs (Intel Xeon).", "Our DFT code, r²SCAN relaxation in a fixed cell, 6 runs (28 atoms, 120 k-points): from 13 s (2 steps) to 25 s (4 steps) on 16 vCPUs (AMD EPYC), summing to 2.1 min.", "Our DFT code, free-projection AFQMC energy with its PBEsol orbitals, 3 runs (28 atoms, 1 k-point, 152 correlated electrons, 494 orbitals, statistical error of 0.5 meV per atom): 82 min to 2.4 h each on 60 vCPUs (AMD EPYC), summing to 5.2 h."]}}